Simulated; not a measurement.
{"subject": "A step of wet etching: the Si–O bond of Si(OH)₂(O⁻)–OSiH₃, attacked in water by water, with 3 further water molecules", "context": "The cluster is a free molecule that stands for one site of SiO₂ in an alkali, with no lattice to hold it. The etchant is met in rinses and every aqueous bath. Clusters and etchants are crossed systematically, so this needn't be a workable etch, and one step's rate isn't a film's etch rate.", "cluster_smiles": "[O-][Si:1](O)(O)[O:2][SiH3]", "etchant_smiles": "[OH2:3]", "numbered_atoms": "1 is the centre, 2 leaves it, and 3 or an atom like it attacks. Protons on N, O, S and halogens are free to move, so the names are of the starting forms.", "total_charge": -1, "method": {"search": "A learned potential (OrbMol-v2), with a correction for the solvent that we fitted to DFT, searched at random for the complexes, intermediates and saddles, with protons passing directly or by way of the other molecules. It kept only paths on which the named etchant breaks the named bond, though a water may bind the centre too, and which leave the cluster's other bonds whole. So an attack by another of the molecules, on another bond or on a capping group may be faster. Most of that search ran on a quicker network that we taught to copy the potential, which then refined the lowest. All structures are closed shells, so no path by way of radicals, or of the solid's own electrons and holes, was searched.", "structures_and_vibrations": "B3LYP-D4 in PySCF, in a C-PCM continuum of water with SMD's radii (but at least 2 Å for metals), then converged the lowest candidates, followed each saddle downhill to both its ends by relaxations in short steps, and gave the vibrations, by differences of its forces. Its basis is def2-SVP on H to F, and def2-TZVP on heavier atoms without the main groups' f functions, with diffuse functions on N, chalcogens and halogens. Every structure, vibration and energy here is from DFT or beyond. ", "energies": "Final energies are single points by PySCF, in the def2-TZVPD basis with density fitting, in SMD's continuum of water at 25 °C, with SMD18's radii for Br and I and at least 2 Å for each metal. Elements past Kr have def2's scalar-relativistic core potentials, and there is no other relativity, no spin–orbit coupling and no counterpoise correction. The second continuum is C-PCM, with 1.2 times the van der Waals radii (1.32 Å for H, and at least 2.4 Å for metals) and no surface tensions. The values in a vacuum are on the same structures. There most ions with two or more negative charges don't bind their last electrons, which only the basis holds in. CCSD(T) is a composite estimate of its basis limit in a vacuum, with ωB97M-V's solvation energy added: Hartree–Fock in quadruple zeta, MP2's correlation extrapolated from triple and quadruple zeta (both by PySCF), and Psi4's DLPNO-CCSD(T) less its local MP2 in triple zeta, with its normal cut-offs, but for a tight one on pairs and looser ones on triples. The bases are jun-cc-pV(n+d)Z for H, B to F and Al to Cl, cc-pwCVnZ for the d block, and aug-cc-pwCVnZ less its highest diffuse shell for the heavier p block, with core potentials from Cu on. The d block's outer cores and the heavier p block's d shells are correlated, and other cores are frozen. On 14 small reactions of ours, the local approximation was 0.014 eV (0.6% of their mean size) from canonical CCSD(T) on average, and at most 0.04 eV (3%), and bound every complex a little too weakly. ωB97M-V was repeated in def2-QZVPPD, as a check of the basis. Psi4 repeated ωB97M-V as a second code, with PCMSolver's IEF-PCM on the same spheres, in the median of five tilings. It began from PySCF's orbitals in a small basis, and took from PySCF SMD's surface tensions and any core potentials' integrals.", "charges_and_bond_orders": "Charges, Wiberg's bond orders (both in intrinsic atomic orbitals) and frontier levels are ωB97M-V's in SMD. Atoms are numbered by their lines in that point's own structure, and angles are in degrees.", "free_energies": "A free energy adds to each method's energy the zero-point and thermal terms of a rigid rotor and harmonic oscillator, with Grimme's free-rotor entropy for soft modes, at 1 mol/L. Each state is the lowest arrangement that was found for it, with no symmetry number or entropy of conformers, so values are for one bond. Changes of conformer and of hydrogen bonds, the moves of protons away from an intermediate's centre or within the reactants' and products' complexes, and a metal's uptake of water are all taken to be fast.", "barriers_and_rates": "The barrier is the largest rise in free energy along the path, from the separate reactants, their complex, or any intermediate that is reached before that rise's top. B3LYP-D4, with estimated thermal terms, judges which minima off the path are so reached. But where such a minimum seemed deep enough to raise the barrier, and its way in lay within about 30 kJ/mol of that top, ωB97M-V at 25 °C settles it for all methods. Every method's barrier is along the path that is lowest by ωB97M-V, which needn't be its own lowest. Rates are Eyring's, with no tunnelling or recrossing. The continuum is that of pure water at 25 °C at every temperature, which is a rough stand-in for a hot or concentrated bath, and its own entropy is counted in the energy. Bringing molecules together costs a gas's entropy here, so a barrier from the separate reactants probably grows too fast with temperature, by roughly 15 kJ/mol in 100 K, and these rates give no reliable activation energy."}, "known_errors": "These calculations missed their check against measurements, in every method. On 31 measured rates of molecules in water, ωB97M-V's barriers are 13 kJ/mol (17%) off on average, which is over a hundredfold in rate. It orders 49 of 53 clearly different pairs of molecules' rates rightly, but its differences are about as far off as the measured ones are large. Against 19 etch rates of Si, Ge and their compounds, each taken as one site's barrier, it's 27 kJ/mol (30%) off, and orders only 16 of 21 clear pairs rightly, so it doesn't predict selectivities. Its 22 activation energies are 30 kJ/mol (51%) too low on average. No molecule tested an oxidation, fluoride's attack on Si, or any bond of Si or Ge but Si–O, and nothing tested HfO₂, ZrO₂, a low-k film or any III–V compound but AlN. For Si–O bonds, ωB97M-V's barriers are 13 kJ/mol (19%) too high on average for four methylsiloxanes with H₃O⁺ and OH⁻, but 30 (30%) too low against six etch rates of silica. In our own tests, three new searches in place of the one, with an earlier and less thorough way of following them up, moved 102 barriers by 4 kJ/mol (6%) on average, 13 of them by over 10, and by at most 26. Converging and vibrating the structures again in a triple-zeta basis on every atom moved 21 smaller cases' barriers by 1.2 kJ/mol (1.4%) on average, and by at most 4. The forces leave out the grid's response. Adding it, on a finer grid, moved 34 structures' free energies by 0.3 kJ/mol on average (0.4% of a typical barrier), and by at most 3.", "separate_reactants": {"about": "The zero of every level is the cluster alone at 1 mol/L, and the etchant together with its waters at 13.8 mol/L, which is pure water's 55.3 shared among such clusters, each in the continuum.", "cluster": {"centre": "Si2", "centre's_charge": 1.86, "centre's_neighbours": [{"atoms": "Si2–O5", "group": "O(Si), which leaves", "length_ang": 1.664, "bond_order": 0.64, "charge": -1.04, "hydrogen_bonds_accepted": 0}, {"atoms": "Si2–O1", "group": "O", "length_ang": 1.567, "bond_order": 1.1, "charge": -1.23, "hydrogen_bonds_accepted": 0, "angle_from_the_leaving_atom": 115}, {"atoms": "Si2–O3", "group": "OH", "length_ang": 1.674, "bond_order": 0.67, "charge": -0.94, "hydrogen_bonds_accepted": 0, "angle_from_the_leaving_atom": 100}, {"atoms": "Si2–O4", "group": "OH", "length_ang": 1.671, "bond_order": 0.67, "charge": -0.94, "hydrogen_bonds_accepted": 0, "angle_from_the_leaving_atom": 106}], "highest_filled_eV": -9.71, "lowest_empty_eV": 0.782}, "etchant_with_its_waters": {"molecules": "4 H₂O", "highest_filled_eV": -11.552}}, "mechanism": "associative: the centre takes a new group, and the bond breaks afterwards", "lowest_path_found": [{"point": "the reactants' complex", "molecules": "Si₂H₅O₄⁻ + 4 H₂O", "free_energy_at_25_C_kJ_per_mol": {"ωB97M-V": -16.3, "PBE0-D3(BJ)": -25.2, "r²SCAN-D4": -27.4, "LC-ωPBE-D3(BJ)": -19.0, "CCSD(T)": -13.1, "ωB97M-V in C-PCM": -30.1}, "energy_without_thermal_terms_by_ωB97M-V_kJ_per_mol": -62.8, "centre": "Si2", "centre's_charge": 1.87, "centre's_neighbours": [{"atoms": "Si2–O5", "group": "O(Si), which leaves", "length_ang": 1.671, "bond_order": 0.64, "charge": -1.03, "hydrogen_bonds_accepted": 0}, {"atoms": "Si2–O1", "group": "O", "length_ang": 1.592, "bond_order": 0.94, "charge": -1.09, "hydrogen_bonds_accepted": 2, "angle_from_the_leaving_atom": 109}, {"atoms": "Si2–O3", "group": "OH", "length_ang": 1.65, "bond_order": 0.73, "charge": -0.95, "hydrogen_bonds_accepted": 0, "angle_from_the_leaving_atom": 107}, {"atoms": "Si2–O4", "group": "OH", "length_ang": 1.649, "bond_order": 0.73, "charge": -0.95, "hydrogen_bonds_accepted": 0, "angle_from_the_leaving_atom": 107}]}, {"point": "saddle 1", "what": "Between the two ends of its descents, Si2–O8 forms.", "unstable_mode_per_cm": "176i", "that_mode_mostly_changes": ["Si2–O8"], "free_energy_at_25_C_kJ_per_mol": {"ωB97M-V": 35.7, "PBE0-D3(BJ)": 34.7, "r²SCAN-D4": 25.0, "LC-ωPBE-D3(BJ)": 38.1, "CCSD(T)": 42.4, "ωB97M-V in C-PCM": 19.3}, "energy_without_thermal_terms_by_ωB97M-V_kJ_per_mol": -15.4, "centre": "Si2", "centre's_charge": 1.89, "centre's_neighbours": [{"atoms": "Si2–O5", "group": "O(Si), which leaves", "length_ang": 1.669, "bond_order": 0.64, "charge": -1.04, "hydrogen_bonds_accepted": 0}, {"atoms": "Si2–O1", "group": "OH", "length_ang": 1.657, "bond_order": 0.72, "charge": -0.92, "hydrogen_bonds_accepted": 0, "angle_from_the_leaving_atom": 98}, {"atoms": "Si2–O3", "group": "OH", "length_ang": 1.658, "bond_order": 0.72, "charge": -0.92, "hydrogen_bonds_accepted": 0, "angle_from_the_leaving_atom": 98}, {"atoms": "Si2–O4", "group": "OH", "length_ang": 1.64, "bond_order": 0.75, "charge": -0.93, "hydrogen_bonds_accepted": 0, "angle_from_the_leaving_atom": 100}, {"atoms": "Si2–O8", "group": "OH", "length_ang": 2.402, "bond_order": 0.2, "charge": -0.9, "hydrogen_bonds_accepted": 2, "angle_from_the_leaving_atom": 176}]}, {"point": "intermediate 1", "what": "an adduct", "molecules": "Si₂H₇O₅⁻ + 3 H₂O", "free_energy_at_25_C_kJ_per_mol": {"ωB97M-V": 6.2, "PBE0-D3(BJ)": 7.8, "r²SCAN-D4": 1.8, "LC-ωPBE-D3(BJ)": 6.8, "CCSD(T)": 9.6, "ωB97M-V in C-PCM": -8.0}, "energy_without_thermal_terms_by_ωB97M-V_kJ_per_mol": -55.6, "centre": "Si2", "centre's_charge": 1.86, "centre's_neighbours": [{"atoms": "Si2–O5", "group": "O(Si), which leaves", "length_ang": 1.771, "bond_order": 0.54, "charge": -1.05, "hydrogen_bonds_accepted": 0}, {"atoms": "Si2–O1", "group": "OH", "length_ang": 1.7, "bond_order": 0.64, "charge": -0.89, "hydrogen_bonds_accepted": 1, "angle_from_the_leaving_atom": 89}, {"atoms": "Si2–O3", "group": "OH", "length_ang": 1.702, "bond_order": 0.65, "charge": -0.9, "hydrogen_bonds_accepted": 1, "angle_from_the_leaving_atom": 90}, {"atoms": "Si2–O4", "group": "OH", "length_ang": 1.769, "bond_order": 0.55, "charge": -0.91, "hydrogen_bonds_accepted": 1, "angle_from_the_leaving_atom": 178}, {"atoms": "Si2–O8", "group": "OH", "length_ang": 1.691, "bond_order": 0.69, "charge": -0.93, "hydrogen_bonds_accepted": 0, "angle_from_the_leaving_atom": 92}]}, {"point": "saddle 2", "what": "Between the two ends of its descents, Si2–O5 breaks.", "unstable_mode_per_cm": "182i", "that_mode_mostly_changes": ["Si2–O5"], "free_energy_at_25_C_kJ_per_mol": {"ωB97M-V": 27.6, "PBE0-D3(BJ)": 29.1, "r²SCAN-D4": 21.0, "LC-ωPBE-D3(BJ)": 29.2, "CCSD(T)": 33.8, "ωB97M-V in C-PCM": 17.8}, "energy_without_thermal_terms_by_ωB97M-V_kJ_per_mol": -26.9, "centre": "Si2", "centre's_charge": 1.88, "centre's_neighbours": [{"atoms": "Si2–O5", "group": "O(Si), which leaves", "length_ang": 2.218, "bond_order": 0.27, "charge": -1.03, "hydrogen_bonds_accepted": 2}, {"atoms": "Si2–O1", "group": "OH", "length_ang": 1.659, "bond_order": 0.72, "charge": -0.91, "hydrogen_bonds_accepted": 0, "angle_from_the_leaving_atom": 83}, {"atoms": "Si2–O3", "group": "OH", "length_ang": 1.691, "bond_order": 0.65, "charge": -0.95, "hydrogen_bonds_accepted": 0, "angle_from_the_leaving_atom": 175}, {"atoms": "Si2–O4", "group": "OH", "length_ang": 1.662, "bond_order": 0.72, "charge": -0.91, "hydrogen_bonds_accepted": 0, "angle_from_the_leaving_atom": 85}, {"atoms": "Si2–O10", "group": "OH", "length_ang": 1.663, "bond_order": 0.7, "charge": -0.9, "hydrogen_bonds_accepted": 1, "angle_from_the_leaving_atom": 85}]}, {"point": "the products' complex", "molecules": "SiH₄O₄ + SiH₃O⁻ + 3 H₂O", "free_energy_at_25_C_kJ_per_mol": {"ωB97M-V": -13.2, "PBE0-D3(BJ)": -24.1, "r²SCAN-D4": -29.3, "LC-ωPBE-D3(BJ)": -13.9, "CCSD(T)": -9.8, "ωB97M-V in C-PCM": -31.7}, "energy_without_thermal_terms_by_ωB97M-V_kJ_per_mol": -62.6, "centre": "Si2", "centre's_charge": 1.93, "centre's_neighbours": [{"atoms": "Si2–O5", "group": "O(Si), which leaves", "length_ang": 3.513, "bond_order": 0, "charge": -1.03, "hydrogen_bonds_accepted": 3}, {"atoms": "Si2–O1", "group": "OH", "length_ang": 1.64, "bond_order": 0.75, "charge": -0.96, "hydrogen_bonds_accepted": 0}, {"atoms": "Si2–O3", "group": "OH", "length_ang": 1.631, "bond_order": 0.77, "charge": -0.97, "hydrogen_bonds_accepted": 0}, {"atoms": "Si2–O4", "group": "OH", "length_ang": 1.64, "bond_order": 0.74, "charge": -0.92, "hydrogen_bonds_accepted": 0}, {"atoms": "Si2–O10", "group": "OH", "length_ang": 1.64, "bond_order": 0.74, "charge": -0.95, "hydrogen_bonds_accepted": 0}]}], "barrier": {"at_25_C_kJ_per_mol": {"ωB97M-V": 52.0, "PBE0-D3(BJ)": 59.9, "r²SCAN-D4": 52.4, "LC-ωPBE-D3(BJ)": 57.2, "CCSD(T)": 55.5, "ωB97M-V in C-PCM": 49.4}, "range_over_the_methods_kJ_per_mol": 10.5, "that_range_as_percent_of_ωB97M-V's_barrier": 20, "by_ωB97M-V_it_runs": "from the reactants' complex to saddle 1", "its_parts_by_ωB97M-V_kJ_per_mol": {"energy_in_a_vacuum": 14.1, "the_continuum": 33.3, "zero_point_energy": -1.5, "thermal_enthalpy": -3.4, "minus_T_times_entropy": 9.5}, "the_same_rise_by_the_structures'_B3LYP-D4_kJ_per_mol": 69.1, "the_same_rise_in_repeats_kJ_per_mol": {"ωB97M-V/def2-QZVPPD": 52.9, "ωB97M-V by Psi4": 51.9}}, "rates": [{"celsius": 25, "barrier_by_ωB97M-V_kJ_per_mol": 52.0, "log10_of_the_rate_per_second_in_pure_water": {"ωB97M-V": 3.7, "PBE0-D3(BJ)": 2.3, "r²SCAN-D4": 3.6, "LC-ωPBE-D3(BJ)": 2.8, "CCSD(T)": 3.1, "ωB97M-V in C-PCM": 4.1}}, {"celsius": 80, "barrier_by_ωB97M-V_kJ_per_mol": 53.4, "log10_of_the_rate_per_second_in_pure_water": {"ωB97M-V": 5.0, "PBE0-D3(BJ)": 3.8, "r²SCAN-D4": 4.9, "LC-ωPBE-D3(BJ)": 4.2, "CCSD(T)": 4.5, "ωB97M-V in C-PCM": 5.3}}, {"celsius": 160, "barrier_by_ωB97M-V_kJ_per_mol": 59.4, "log10_of_the_rate_per_second_in_pure_water": {"ωB97M-V": 5.8, "PBE0-D3(BJ)": 5.3, "r²SCAN-D4": 6.2, "LC-ωPBE-D3(BJ)": 5.5, "CCSD(T)": 5.0, "ωB97M-V in C-PCM": 6.6}}], "net_reaction": {"about": "That bond's reaction with the neutral reagent, between separate molecules in the continuum with no explicit water, each at 1 mol/L but for water, which is pure. Against eight measured equilibria, ωB97M-V's net reactions are 28 kJ/mol (109%) too favourable for the four in which HF replaces a borate's OH, and 6 (47%) off on average for the rest.", "smiles": "O + [O-][Si](O)(O)O[SiH3] >> O[SiH3] + [O-][Si](O)(O)O", "free_energy_at_25_C_kJ_per_mol": {"ωB97M-V": 6.8, "PBE0-D3(BJ)": 6.9, "r²SCAN-D4": 7.2, "LC-ωPBE-D3(BJ)": 8.0, "CCSD(T)": 8.5, "ωB97M-V in C-PCM": 8.7}, "energy_without_thermal_terms_by_ωB97M-V_kJ_per_mol": 21.6}, "starts_in_the_search": 10623, "series": ["Si(OH)₂–OSiH₃, with OH or O⁻ on the centre, in which what changes is the number of O⁻ groups on the centre", "Si(OH)₂(O⁻)–OSiH₃ with each etchant"], "structures_ang": {"the separate cluster": ["O 0.897 0.891 -1.695", "Si 0.567 0.892 -0.163", "O -0.487 2.078 0.370", "O 1.960 1.037 0.749", "O -0.204 -0.472 0.395", "Si -0.911 -1.812 -0.233", "H -0.258 2.983 0.115", "H 1.840 1.101 1.708", "H -2.080 -1.452 -1.077", "H 0.048 -2.587 -1.061", "H -1.371 -2.659 0.894"], "the reactants' complex": ["O 1.178 0.038 0.229", "Si -0.017 -0.274 1.234", "O -0.126 0.747 2.525", "O 0.037 -1.757 1.951", "O -1.471 -0.177 0.416", "Si -1.954 0.114 -1.125", "O -0.028 3.353 1.631", "O 0.563 -3.698 0.073", "O 1.345 2.515 -0.572", "O 1.715 -1.814 -1.524", "H -0.124 1.706 2.290", "H 0.199 -2.512 1.334", "H -3.432 0.001 -1.170", "H -1.560 1.477 -1.563", "H -1.365 -0.873 -2.067", "H 0.443 3.154 0.780", "H -0.910 3.655 1.366", "H -0.256 -4.010 -0.340", "H 0.973 -3.089 -0.596", "H 1.289 1.537 -0.310", "H 0.811 2.591 -1.377", "H 1.513 -1.059 -0.876", "H 1.176 -1.625 -2.307"], "saddle 1": ["O -1.523 -1.676 0.365", "Si -0.301 -1.068 -0.574", "O -0.683 -0.501 -2.084", "O 0.977 -0.380 0.189", "O 0.391 -2.517 -1.029", "Si 1.861 -3.231 -1.028", "O -0.109 3.032 -0.809", "O -1.437 0.966 0.009", "O -1.241 1.442 2.546", "O 1.240 2.100 1.447", "H -2.056 -0.959 0.742", "H 0.951 0.514 0.600", "H 2.356 -3.453 0.356", "H 1.735 -4.546 -1.704", "H 2.863 -2.413 -1.760", "H 0.360 2.775 -1.617", "H 0.441 1.955 2.004", "H -1.199 0.587 2.999", "H -2.355 0.976 -0.299", "H -0.673 2.219 -0.556", "H -1.388 1.217 1.560", "H -1.100 0.373 -2.027", "H 0.890 2.589 0.668"], "intermediate 1": ["O 0.355 -1.108 0.453", "Si -0.035 0.431 1.061", "O -0.504 1.670 -0.008", "O 1.663 0.891 0.878", "O -1.723 -0.084 1.210", "Si -2.482 -1.519 1.288", "O -0.453 -1.320 -2.254", "O 0.044 0.801 2.710", "O 0.535 1.322 -2.568", "O 3.004 0.670 -1.432", "H -1.467 1.691 -0.113", "H 1.868 1.760 1.250", "H -2.512 -2.235 -0.016", "H -3.894 -1.282 1.696", "H -1.874 -2.436 2.292", "H -0.246 -1.358 -1.296", "H -0.141 -0.423 -2.506", "H -0.809 0.671 3.148", "H 1.306 -1.232 0.319", "H 0.136 1.533 -1.692", "H 1.464 1.099 -2.331", "H 2.534 0.723 -0.552", "H 3.234 -0.265 -1.538"], "saddle 2": ["O -1.628 1.325 0.098", "Si -0.228 1.342 -0.793", "O -0.247 3.026 -0.939", "O -0.210 0.989 -2.417", "O -0.371 -0.857 -0.534", "Si -1.382 -1.941 -1.198", "O 2.180 -1.453 -0.197", "O 1.048 1.357 2.760", "O -0.287 -1.125 2.253", "O 1.226 1.184 -0.001", "H 0.480 3.390 -1.461", "H -0.082 0.057 -2.639", "H -2.807 -1.682 -0.834", "H -1.054 -3.325 -0.755", "H -1.310 -1.924 -2.691", "H 2.285 -1.852 0.680", "H 1.194 -1.416 -0.345", "H 1.135 1.424 1.781", "H 0.440 2.070 3.005", "H -0.309 -1.049 1.271", "H 0.141 -0.291 2.541", "H 1.657 0.303 -0.007", "H -1.872 0.448 0.421"], "the products' complex": ["O -1.202 1.937 1.218", "Si -0.630 2.229 -0.291", "O -1.220 1.144 -1.358", "O -1.073 3.750 -0.715", "O -0.451 -1.248 -0.763", "Si -0.839 -2.624 -1.512", "O 1.921 -0.290 -0.310", "O 1.886 -0.558 2.420", "O -0.877 -0.674 1.808", "O 1.008 2.276 -0.334", "H -0.968 0.173 -1.184", "H -1.999 4.007 -0.596", "H -1.807 -2.412 -2.632", "H -1.472 -3.617 -0.591", "H 0.353 -3.305 -2.107", "H 1.049 -0.752 -0.549", "H 2.590 -0.617 -0.929", "H 2.105 0.308 2.798", "H 2.033 -0.455 1.449", "H -0.763 -0.982 0.863", "H 0.040 -0.670 2.161", "H 1.456 1.393 -0.364", "H -1.140 0.986 1.518"]}, "run_times": ["search by a learned potential (OrbMol-v2) plus a model of solvation, 3 runs (11 to 23 atoms): 87 to 1,232 s each on 16 vCPUs (AMD EPYC).", "convergence of saddles, with the descents to their ends, by B3LYP-D4 in C-PCM water, in PySCF, 2 runs (23 atoms): 430 to 538 s each on 8 vCPUs (AMD EPYC).", "relaxation of the lowest candidates by B3LYP-D4 in C-PCM water, in PySCF, 3 runs (23 atoms): 227 to 324 s each on 8 vCPUs (AMD EPYC, Intel Xeon).", "vibrations by B3LYP-D4 in C-PCM water, in PySCF, 5 runs (23 atoms): 431 to 631 s each on 16 vCPUs (AMD EPYC).", "relaxation of the lowest candidates by B3LYP-D4 in C-PCM water, in PySCF, 5 runs (3 to 12 atoms): 17 to 196 s each on 4 vCPUs (AMD EPYC).", "vibrations by B3LYP-D4 in C-PCM water, in PySCF, 5 runs (3 to 12 atoms): 7 to 235 s each on 4 vCPUs (AMD EPYC, Intel Xeon).", "search by a learned potential (OrbMol-v2) plus a model of solvation, 3 runs (3 to 8 atoms): 10 to 69 s each on 4 vCPUs (AMD EPYC).", "def2-TZVPD single points in PySCF, in four functionals in SMD water, and in ωB97M-V also in C-PCM and a vacuum, 10 runs (3 to 23 atoms): 18 to 640 s each on 4 vCPUs (AMD EPYC, Intel Xeon).", "ωB97M-V/def2-QZVPPD single point in SMD water, in PySCF, 5 runs (23 atoms): 292 to 463 s each on 8 vCPUs (AMD EPYC, Intel Xeon).", "ωB97M-V/def2-QZVPPD single point in SMD water, in PySCF, 2 runs (11 to 12 atoms): 51 to 88 s each on 4 vCPUs (Intel Xeon)."]}